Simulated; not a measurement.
{"formula": "GdBi4O8", "space_group": "Cm", "property": "orbital make-up of the electronic states", "method": {"name": "r²SCAN, with Löwdin's projections of the states", "program": "our DFT code", "known_error": "In our tests on 61 crystals, our DFT code and VASP agreed within 0.05 eV on a centre and 1 point on a share nine times in ten, but another choice of orbitals often changes a share by 10 to 60% of itself, and typically moves a centre by 0.1 eV, or by 0.3 for an early metal's d and 0.7 for a metal's p."}, "notes": ["Our DFT code projects the states on free atoms' orbitals, made orthogonal by Löwdin's method, and our own script averages over energy, so counts and shares are approximate.", "A shell's centre is the mean energy of the middle 80% of its filled states, over all its element's atoms, and its marks are the means around their 10% and 90% points. Its count includes its share of the bonds, so a formally empty shell has one too.", "What a shell has below the lowest energy that is counted, as in the 2s bands of N, O and F, is left out, so its count can be short.", "r²SCAN puts Gd's filled 4f states about 3 eV too high, and its empty ones too low.", "Energies are from the Fermi level, and states are counted down to −12 eV, or −17 for Bi 6s. A shell may have gaps between its marks, so its centre is a mean and needn't be a level. Weight in a distant band can pull a mark far out, and the centre too.", "Densities of states are of both spins, and are converged to about 5%, except beside narrow peaks and in dips. Those at the Fermi level are averaged over about 0.1 eV, so beside a steep edge they take in its tail.", "The rest of the states lies in shells that aren't named, such as most elements' outer s, or in no orbital, as between the atoms. Most metals' empty p shells aren't projected on, so their neighbours' counts and shares take in part of that weight.", "The d shell of Gd is wide enough to take in part of the neighbours' states, so its weight in the filled states and at the Fermi level can be too high.", "These states are calculated without spin–orbit coupling, which would split Bi 6p and Gd 4f.", "The remaining notes are on the crystal's structure and ground state.", "The ground state's two gaps alone don't show whether spin–orbit coupling has inverted the bands.", "Without a U, r²SCAN can turn an insulating oxide or halide with moments into a metal.", "r²SCAN can choose the wrong magnetic order in a metal."], "caution": "The crystal's structure or ground state is in some doubt; see the notes after the results.", "structure": {"cell": {"a": 13.499, "b": 3.713, "c": 9.882, "beta": 120.76}, "sites": [["Gd", "2a", 0, 0, 0], ["Bi", "2a", 0.1596, 0, 0.745], ["Bi", "2a", 0.3866, 0, 0.6293], ["Bi", "2a", 0.5451, 0, 0.359], ["Bi", "2a", 0.7721, 0, 0.1842], ["O", "2a", 0.1568, 0, 0.5128], ["O", "2a", 0.1887, 0, 0.0297], ["O", "2a", 0.3491, 0, 0.3372], ["O", "2a", 0.3925, 0, 0.8593], ["O", "2a", 0.5654, 0, 0.6393], ["O", "2a", 0.6041, 0, 0.1789], ["O", "2a", 0.9311, 0, 0.1724], ["O", "2a", 0.9808, 0, 0.7396]], "relaxed_in": "r²SCAN", "starting_structure": "a calculated one from the Materials Project"}, "values": {"filled_shells": {"Gd 5d": {"electrons_per_atom": 1.1, "centre_eV": -3.52, "lower_mark_eV": -5.9, "upper_mark_eV": -1.8}, "Gd 4f": {"electrons_per_atom": 7.1, "centre_eV": -3.46, "lower_mark_eV": -3.8, "upper_mark_eV": -2.8}, "Bi 6s": {"electrons_per_atom": 1.7, "centre_eV": -9.05, "lower_mark_eV": -10.8, "upper_mark_eV": -1.3}, "Bi 6p": {"electrons_per_atom": 1.3, "centre_eV": -4.45, "lower_mark_eV": -5.7, "upper_mark_eV": -2.6}, "O 2p": {"electrons_per_atom": 5.0, "centre_eV": -3.17, "lower_mark_eV": -5.9, "upper_mark_eV": -1.3}}, "states_at_the_fermi_level_per_eV_per_atom": 0.053, "mean_states_per_eV_per_atom_in_ranges_from_the_fermi_level": {"−1.5 to 0 eV": 0.32, "−0.3 to 0 eV": 0.095, "0 to 0.3 eV": 0.11, "0 to 1.5 eV": 0.051}, "shares_at_the_fermi_level_percent": {"O 2p": 68, "Bi 6s": 24, "Bi 6p": 2, "Gd 5d": 2, "Gd 4f": 1, "the rest": 4}, "states_at_the_fermi_level_per_eV_per_atom_of_its_element": {"Gd 5d": 0.013, "Gd 4f": 0.004, "Bi 6s": 0.041, "Bi 6p": 0.004, "O 2p": 0.058}}, "ground_state": {"method": "r²SCAN", "program": "our DFT code", "energy_above_hull_meV_per_atom": 111, "magnetic_order": "antiferromagnetic", "kind_of_order_is_decided_in_this_method": false}, "notes_on_the_results": {"notes": ["Within 1.5 eV of the Fermi level the density of states, per eV and atom and averaged over about 0.1 eV, is highest (0.75) at −0.80 eV. It stays above half of that from −1.28 to −0.73 eV. Within 1.5 eV of the Fermi level it is lowest (0.000) at +1.20 eV.", "The remaining notes are on the crystal's structure and ground state.", "The magnetic order is undecided, since the lowest states are too close to rank with confidence."]}, "run_times": {"this_property": ["Our DFT code, r²SCAN single point with density of states (26 atoms, 150 k-points, 800-point k-mesh for the density of states, spin-polarised): 8.6 min on 16 vCPUs (AMD EPYC)."]}}